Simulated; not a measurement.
{"formula": "Pb2(SO4)F2", "space_group": "C2/c", "property": "spin–orbit splittings at the band edges", "method": {"name": "r²SCAN with spin–orbit coupling", "program": "dft", "known_error": "In our tests on 11 semiconductors with no atom heavier than tellurium, r²SCAN's split-off energies were typically 5% under the measured ones (in Carrier and Wei, arXiv:cond-mat/0403409), while its gaps are usually too narrow, and its spin splittings have had only one test against measurement (Sakano et al., arXiv:1205.3005)."}, "notes": ["The bands, and so the gap, were made self-consistent with spin–orbit coupling, with no atom moved.", "The crystal has an inversion, which with time reversal keeps every level twofold, so no band's spins are split.", "Coordinates of k are in the reciprocal axes of the conventional cell.", "The remaining notes are on the crystal's structure and ground state.", "The gap in r²SCAN is typically 20 to 30% too narrow, by our tests.", "With spin–orbit coupling a gap in r²SCAN is usually too narrow, so it needn't be nearer the real one than the gap without."], "structure": {"cell": {"a": 14.317, "b": 4.434, "c": 8.643, "beta": 107.91}, "sites": [["Pb", "8f", 0.155, -0.0118, 0.0765], ["S", "4e", 0, 0.5463, 0.25], ["O", "8f", -0.0054, 0.2562, 0.6077], ["O", "8f", 0.0899, 0.3609, 0.2874], ["F", "8f", 0.2471, 0.4677, 0.1209]], "relaxed_in": "r²SCAN", "starting_structure": "a measured one from the Crystallography Open Database"}, "values": {"r²SCAN_gap_without_the_coupling_eV": 4.25, "r²SCAN_gap_with_the_coupling_eV": 3.73, "valence_top_at": "zone-boundary point k = (0.5, 0.5, 0)", "conduction_bottom_at": "near k = (0.38, 0.36, 0.31)", "valence_spin_splitting_meV": 0, "valence_spin_splitting_coefficient_α_eV_Å": 0, "conduction_spin_splitting_meV": 0, "conduction_spin_splitting_coefficient_α_eV_Å": 0}, "ground_state": {"method": "r²SCAN", "program": "dft", "energy_above_hull_meV_per_atom": 0, "magnetic_order": "none"}, "notes_on_the_results": {"notes": ["Without the coupling, neither edge is a threefold level that lies clear of the other bands, so no split-off energy is given."]}, "run_times": {"this_property": ["r²SCAN+SOC single point with band energies (18 atoms, 36 k-points, with a search for the band edges over many further k-points): 19 s on 16 vCPUs (AMD EPYC)."]}}